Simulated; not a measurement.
{"formula": "MgZn3F8", "space_group": "Cm", "property": "band gap under pressure", "method": {"name": "r²SCAN, from cells of slightly less and more volume with the shape and atoms relaxed, at 0 K", "program": "dft", "known_error": "In our tests of r²SCAN on nine mostly stiff crystals without moments, the gap's dE/d ln V was on average 1.0 eV from the measured one and its dE/dP 7 meV per GPa, though a soft crystal's error per GPa can be many times that."}, "notes": ["The remaining notes are on the crystal's structure and ground state.", "The gap of a halide in r²SCAN is typically 25 to 35% too narrow, by our tests."], "structure": {"cell": {"a": 12.755, "b": 3.901, "c": 6.671, "beta": 106.92}, "sites": [["Mg", "2a", 0, 0, 0], ["Zn", "2a", 0.1008, 0, 0.5893], ["Zn", "2a", 0.2994, 0, 0.0063], ["Zn", "2a", 0.3992, 0, 0.5939], ["F", "2a", 0.0616, 0, 0.2927], ["F", "2a", 0.1359, 0, 0.9172], ["F", "2a", 0.2637, 0, 0.6822], ["F", "2a", 0.3294, 0, 0.3028], ["F", "2a", 0.468, 0, 0.9502], ["F", "2a", 0.5605, 0, 0.5982], ["F", "2a", 0.8415, 0, 0.0003], ["F", "2a", 0.9359, 0, 0.6655]], "relaxed_in": "r²SCAN", "starting_structure": "a calculated one from the Alexandria database"}, "values": {"gap_slope_with_pressure_meV_per_GPa": 15.4, "gap_slope_with_log_volume_eV": -1.37, "least_direct_gap_slope_with_log_volume_eV": -2.48, "hydrostatic_bulk_modulus_GPa": 88.7}, "ground_state": {"method": "r²SCAN", "program": "dft", "energy_above_hull_meV_per_atom": 68, "band_gap_eV": 4.78, "magnetic_order": "none"}, "notes_on_the_results": {"notes": ["With 2% less and more volume (steps of 0.02 in ln V), and the shape and atoms relaxed, the pressure changes by +1.84 and −1.71 GPa, which is a bulk modulus of 88.7 GPa. Each 1% of volume changes a by 0.44%, b by 0.33% and c by 0.27%, and the angles too.", "The r²SCAN gap changes by +26 meV when squeezed and by −29 meV when stretched, so dE/d ln V is −1.37 eV and dE/dP is 15.4 meV per GPa.", "The least direct gap changes by +49 meV when squeezed and by −50 meV when stretched, so its dE/d ln V is −2.48 eV and its dE/dP is 28.0 meV per GPa."]}, "run_times": {"this_property": ["r²SCAN relaxation in a fixed cell, 9 runs (12 atoms, 240 k-points): from 13 s (3 steps) to 37 s (4 steps) on 16 vCPUs (Intel Xeon), summing to 3.1 min.", "r²SCAN single point with band energies, 3 runs (12 atoms, 72 k-points): from 18 s (bands at 63 k-points) to 22 s (bands at 75 k-points) on 4 vCPUs (Intel Xeon), summing to 60 s.", "Together these used 54 vCPU-minutes."]}}